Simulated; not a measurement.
{"film": "NiSi", "face": "NiSi(010)", "precursor": "NiCl2", "co_reactants": ["SiCl4", "H2"], "about": "A calculated cycle of thermal atomic layer deposition (ALD), in growth on one face of the film itself, so it says nothing of nucleation on another material. Its values are calculated, and use a measurement only where they say so. The precursor and the process may never have been tried, and volatility wasn't calculated. * marks an adsorbed species, (g) a gas and (s) a solid. Formulas show which atoms are joined, and no multiple bonds.", "caveat": "In rev-vdW-DF2's tests of this slab with Cl, CO and an adatom, a finer k-mesh than the energies' moved an energy of adsorption by up to 0.01 eV (0.9%), a wider cell (where the site was the same) by 0.05 eV (3.9%), and more held layers by 0.03 eV (2.3%), where the percentages are of those energies' mean size. Large adsorbates in the wide cell also shift the top atoms sideways, by up to 0.5 Å, which those tests don't cover. ", "series": ["Thermal ALD on NiSi(010) with SiCl4 and then H2, in which the metal's precursor changes", "Thermal ALD on NiSi(010) from NiCl2, in which the co-reactant changes", "Thermal ALD from NiCl2 and SiCl4 and then H2, in which the film or its face changes"], "conditions": "NiCl2 at 10 Pa for 2 s, then SiCl4 at 100 Pa for 10 s, then H2 at 100 Pa for 10 s, each followed by 5 s in vacuum. Single NiCl2 units are in equilibrium with larger molecules, which are taken to land as such units with no barrier.", "method": {"slab": "The slab was cut from the crystal at rev-vdW-DF2's lattice (a = 5.156, b = 3.364, c = 5.600 Å), and is 6.7 Å thick, with its lowest 40% of atoms held and Ni and Si outermost. In rev-vdW-DF2 its surface energy is 16% above that of the lowest face that was tried, (111), at chemical potentials midway between those of the film's equilibria with its two neighbouring solids.", "dft": "Plane-wave PAW DFT in our DFT code. Each adsorbed fragment and each step was calculated alone on a slab about 11 to 14 Å wide. Learned potentials proposed poses and paths, and rev-vdW-DF2 gave the structures and the adsorbates' harmonic vibrations. r²SCAN+rVV10, optB88-vdW and RPBE are single points on those. optB88-vdW is close kin to rev-vdW-DF2, so their agreement shows little. RPBE has no dispersion, and can leave a molecule unbound on those structures, which acts as a false barrier to its landing, so its kinetics means little for bulky precursors.", "network": "The steps were listed by rule: the loss of each ligand, the scissions of small fragments, chosen transfers of H and of ligands, and the ways to volatile products. A step outside that list may be faster. A metal complex or silane that any of our cycles doses is taken only in the pose in which it lands, even where a step makes it on the face. Some have a form that is lower by 0.2 to about 2 eV, so such a step can be far too slow.", "rates": "Harmonic transition-state theory, on the adsorbates' own modes less a saddle's lowest, with those under 50 cm⁻¹ raised to that, and ideal gases with their full entropy. There's no tunnelling, and equivalent paths count once. Diffusion and a molecule's landing in its adsorbed state are assumed to have no barrier. An atom joins or leaves a solid, with no barrier, as a bare adatom. On a flat face a lone one usually lies well above the solid, so the last ligand may leave more easily at a real step or island. A metal atom can also do so with one of the face's O, as at a kink, and in a further run with one halogen. Either can give etching, which may or may not be real. Where DFT's layers of a compound film's own elements, or of Al or Zn, gather into islands, atoms also pass straight between those and the solids, which can speed etching as well as growth, though a step's values are a lone adatom's. Other atoms first have to leave theirs.", "simulation": "Our own mean-field rate equations, with 15 sites a nm² and nothing fitted to measurements, ran from the clean face for up to 100 cycles. Residues can go on building up for thousands, so even a growth that isn't marked as still changing may later fall, or stop. By-products never return, one with a metal, Si or B but no C or H leaves no faster than its vapour pressure in that functional allows (where it isn't also a reactant, and the calculated solids and 100 Pa of O2 can make it up; RPBE's is often many powers of ten above the others', and can give false etching), and the face keeps its structure. In a cycle, residues stay on top and block the face, and a solid that their chemical potentials favour is only noted. The precursor was also run by itself, on the steps that all its cycles on this face share, and once more with its metal's carbides, nitrides, oxides and phosphides free to grow and one atomic layer of the film within reach. Any carbon of its own can also become graphite, with no barrier, in a third such run, and in no other. In those three its own O, and its N except on a nitride, are crowded as its other fragments are. No other solid has a surface of its own, so the model can miss the growth of an oxide that ends a real window. The cycles ended sooner only where they repeated exactly, or were very slow to integrate. Any others are marked as still changing if their deposit varied by over 5% plus 0.005 atoms a nm² in the last 30, unless they swing. A swing's mean can depend on the time steps. The metal and each calculated compound of the film's two elements can grow, with no barrier to nucleation or to mixing, though a bare metal atom reaches a compound only through its pure solid, and one atomic layer of the earlier film can react in each cycle, or in the whole of a reactant's run by itself. Many windows rest on that depth. Si or B that nothing takes up stays adsorbed, so its dose limits itself by assumption. Bare foreign adatoms that are under 1e-20 a site name no solid, unless the face also holds islands of them, or bare carbon chains.", "crowding": "A fragment's binding weakens as in DFT's layers of it, or of one with the same two or more atoms other than H, and steeply beyond the densest, which a small cell can make too sharp for a large ligand. Any other, and NH3, is raised by the layer's spreading pressure times its van der Waals footprint, and if it's volatile by at most its binding. Any attraction in DFT's layers is left out, unless single atoms gather into islands. A gas with a calculated vapour pressure counts as volatile above 1e-4 Pa, a sharp switch that can itself start or stop the growth. Only this cycle's own layers lend their curves, so another cycle on this face may crowd the same fragment differently. A molecule that may lie on top of the layer takes almost no room, so one that evaporates slowly can pile up past a layer. A metal complex's saddle is raised as its reactants are, and any other by the mean of its two sides. There are no hydrogen bonds between unlike species, so NH3 and H2O are hindered too much. In 5678 of our rev-vdW-DF2 calculations of a fragment or a saddle in a layer of another, made after this rule was chosen, the mean rise was 0.52 eV, and 0.80 eV by this rule, whose mean error was 0.50 eV (77% of the rises' mean size). 40% of those layers were of O, CO, Cl or F, and 75% on pure metals. A full layer can jam, since a step's products need their whole size in it, which can give a false lack of growth. Growth can be very sensitive to those sizes: making one residue 7% smaller cut one cycle's a hundredfold, and giving fragments that differ only in H their own sizes, in place of one, moved some onsets by over 200 K, in several functionals alike. The model also assumes that H crowds only H, that bare metal atoms crowd only each other, that a co-reactant's own O, N, halogen, Si, B, Al or Zn species crowd only each other (but for O beside a halide or oxide precursor), and that all the rest crowd each other. In DFT's layers those groups do crowd each other. The assumption stands in for a real layer's defects and for reactions on top of it, so the groups' amounts can add up to more than a real face holds. One further run has a single group."}, "checks_against_measurements": ["This model missed our pass mark against published processes (70% of each outcome right, and temperatures within 50 K, better than guessing their median and 75% in order). So did an earlier version, whose cases guided its changes. It ran at its own doses, on flat faces, and is fitted to no case, but wasn't built blind to any. Growth counted, self-limited or not, at any temperature that the paper tried, unless one foreign solid stayed favoured. The figures are rev-vdW-DF2's. Its new cases are too few for a pass. Of 6 processes that grew the metal, it grew it in 3, but all of those are just old cases with one more dose. In 6 that grew an oxide or a nitride, it grew no metal, but nothing else either. For 7 precursors, its temperatures of decomposition were a mean 219 K from the published ones (42% of the absolute temperature; +162 K with its sign), or 120 K (23%; +40 K) if their carbon can become graphite, against 85 K for guessing their median. Many of the published ones are only upper bounds, and one is disputed. On the old cases, which are no test of the changes, it grew the metal in 19 of the 24 that did (RPBE in 4, and rev-vdW-DF2 in 2 if every adsorbate crowds every other), and wrongly in 3 of the 11 that didn't. It was off by 78 K (16%; +58 K) in 18 lowest reported temperatures of growth, against 47 K for guessing, and by 267 K (50%; +255 K) in 8 of decomposition, or 126 K (24%; +37 K) with graphite, against 86 K. Temperatures outside 50 to 650 °C count as those ends, and without graphite 9 of the 15 precursors didn't decompose below 650 °C. Most of the processes that grew the metal burn the ligands of Ru, Rh or Ir, and none confirms the model's growth from a chloride, or of a silicide or an aluminide.", "The model also missed our pass mark on published processes for Co, Cu, Ni, Pt, W and four nitrides, with no silicide or aluminide among them. They were listed beforehand, but the model was then changed after runs on closely related cycles, and a few weren't calculated. In rev-vdW-DF2 it grew the metal in 13 of 15 that did (7 if every adsorbate crowds every other, and 4 in RPBE), though two of those were only a Cu precursor's own decomposition. The count stayed at 13 until more of nitrogen's steps were added, which made it 14, but that came after these results had been seen, so the gain is no test. It grew the metal in just 2 of 12 more that had been set aside as poorer tests. It grew a conducting nitride in 2 of 10 that did, and only from 450 °C. Of 28 that gave an oxide, another nitride or nothing, it wrongly grew the conductor in 11 (4 with that crowding), and nothing in 14. With O₂ or O₃ as the only co-reactant, all 12 processes of Co, Cu, Ni and W really gave oxides, but it gave the metal in 7. It was off by a mean 122 K (23% of the absolute temperature; +89 K with its sign) in 11 lowest reported temperatures of growth, most of all on the nitrides, against 79 K for guessing their median. In 11 temperatures of decomposition, many only bounds and none on Cu or Ni, it was off by 264 K (51%; +264 K), or 135 K (26%; +84 K) with graphite, against 66 K. Those figures count as 650 °C the 2 that didn't grow below that, and the 7 that didn't decompose (1 with graphite).", "Against the tabulated enthalpies of 26 whole reactions of 12 precursors (halides, carbonyls and RuO₄), for each molecule of precursor, the mean absolute error was 1.57 eV (47% of the mean size) in rev-vdW-DF2, 1.59 (47%) in r²SCAN+rVV10, 1.94 (57%) in optB88-vdW and 1.76 (52%) in RPBE. Every one was too far uphill in every method, so the methods' spread doesn't show this error. VASP repeated three of them in all but RPBE, and was a further 0.05 to 0.36 eV uphill (2% to 13% of the error). In rev-vdW-DF2, 93 differences between them of over 0.3 eV (5.1 on average) were 15% off, and 95% had the right sign. So rev-vdW-DF2 missed our pass mark (0.5 eV and 15%). For 3 that burn two precursors' ligands, the mean absolute error was 5.53 eV (8.9% of the mean size) in rev-vdW-DF2, 4.46 (7.1%) in r²SCAN+rVV10, 5.67 (9.1%) in optB88-vdW and 4.88 (7.8%) in RPBE. So rev-vdW-DF2 missed our pass mark (the same).", "Against 15 barriers of small molecules on Ru, Rh, Ir and NiAl, derived from measurements (three are those of functionals that match molecular beams, one of them RPBE), the mean absolute error was 0.41 eV (46% of the mean size) in rev-vdW-DF2, 0.50 (55%) in r²SCAN+rVV10, 0.35 (39%) in optB88-vdW and 0.16 (18%) in RPBE. On average rev-vdW-DF2 put the 7 from the gas 0.56 eV (77%) too low, the 5 splittings on the surface 0.29 eV (31%) too low and the 3 recombinations 0.28 eV (22%) too high. In rev-vdW-DF2, 29 differences between them of over 0.2 eV (0.87 on average) were 58% off, and 86% had the right sign. So rev-vdW-DF2 missed our pass mark (0.2 eV and 25%, with differences under 50% off and 85% right in sign). RPBE met it. Trends between faces are barely tested. No measured case had a halogen, a precursor or a large ligand, or was on Mo or a silicide.", "Against 9 binding energies of H, O and small molecules on Ru, Rh and Ir, derived from measurements, the mean absolute error was 0.33 eV (29% of the mean size) in rev-vdW-DF2, 0.49 (43%) in r²SCAN+rVV10, 0.33 (29%) in optB88-vdW and 0.29 (25%) in RPBE. In rev-vdW-DF2, all of them were too strong. RPBE's error is mostly that of NH₃ and two alkanes, which it binds too weakly or not at all. In rev-vdW-DF2, 7 differences between them of over 0.2 eV (0.61 on average) were 25% off, and 100% had the right sign. So rev-vdW-DF2 missed our pass mark (0.2 eV and 25%, with differences under 50% off and 85% right in sign). Trends between faces are barely tested. No measured case had a halogen, a precursor or a large ligand, or was on Mo or a compound."], "this_network": {"fragments": 23, "steps": {"with a saddle": 28, "with no saddle on their lowest proposed path": 1, "with an estimated top": 1, "dropped, since a fragment of theirs falls apart by itself": 1}, "layers": 7}, "how_steps_are_given": "Each functional's list is the reaction energy and the barrier (electronic, in eV), and log10 of the rate constant per second at 200, 300 and 400 °C. All are for the bare face, and count from reactants that lie apart, so crowding changes them. A rate is the constant times each reactant's coverage, and a landing's is for one site at its dose's pressure. The bonds and the prefactor are rev-vdW-DF2's, and the prefactor goes with the electronic barrier at 300 °C. The lists of fastest steps rank only scissions, chosen transfers and desorption, and not additions or most other reverse steps, which may be faster.", "cycle": {"simulation": "rev-vdW-DF2's at 125 °C", "outcome": "self-limited growth, off the film's composition", "its last cycle's balance for each Ni atom, to two figures, without traces but with side reactions, which an endless supply of gas can make huge": "0.62 [NiCl2]2(g) + 0.99 H2(g) → Ni(s) + 0.24 NiCl2(g) + 2 HCl(g)", "doubt": "For its gases to leave at 125 °C, the model's crowding has to weaken their binding: NiCl2's by at least 2.3 eV. On a real face they may stay, or react in another way.", "route": "One closed route along that cycle's net flows, for one unit of Ni. Others run beside it, so its net reaction needn't be the balance. On balance this route takes up no SiCl4.", "net": {"reaction": "1/2 [NiCl2]2(g) + H2(g) → Ni(s) + 2 HCl(g)", "electronic energy, and free energy at 200, 300 and 400 °C with each gas at 1 bar, in eV": {"rev-vdW-DF2": [-0.89, -1.06, -1.1, -1.14], "r²SCAN+rVV10": [-0.52, -0.69, -0.73, -0.77], "optB88-vdW": [-0.75, -0.92, -0.96, -1.0], "RPBE": [-0.63, -0.8, -0.84, -0.88]}, "agreement": "The functionals agree on the sign at 300 °C, where they differ by up to 0.37 eV, or 41% of its mean size.", "by_other_methods": {"about": "Enthalpy at 298 K, partly from measurement. The gases and the solid's free atoms are in each method, in Gaussians, with rev-vdW-DF2's vibrations. The atoms condense by their elements' measured enthalpies of sublimation (CRC Handbook, 2000), and a compound forms from its elements in rev-vdW-DF2. It has no spin–orbit coupling, whose lowering of a heavy atom would put deposition further downhill. No rate or simulation uses it. Against the tabulated enthalpies of 12 reductions of gaseous halides and oxides by H₂, the mean absolute error was 0.46 eV (20% of the mean size) in ωB97M-V, 0.55 (23%) in ωB97M(2) and 0.35 (15%) in CCSD(T). So ωB97M-V missed our pass mark (0.5 eV and 15%). On the 26 reactions by which the slabs' methods were checked, the mean absolute error was 0.72 eV (21% of the mean size) in ωB97M-V, 0.85 (25%) in ωB97M(2) and 0.32 (9.4%) in CCSD(T). On the 3 that burn ligands, the mean absolute error was 1.68 eV (2.7% of the mean size) in ωB97M-V, 1.68 (2.7%) in ωB97M(2) and 0.32 (2.1%) in CCSD(T) (on the 1 that gave a value). No scored case had Rh or Ir. The double hybrid ωB97M(2) can break down on Ni and Co complexes: it gives 4.0 eV for Ni(CO)4 → Ni + 4 CO, over twice CCSD(T)'s 1.9. No scored case had Co.", "enthalpy_at_25_°C_eV": {"ωB97M-V": -0.58, "ωB97M(2)": -0.37}}}, "doses": [{"dose": "NiCl2", "sum": "1/2 [NiCl2]2(g) + 2 H* → Ni(s) + 2 HCl(g)", "steps": [{"step": "[NiCl2]2(g) → 2 NiCl2*", "times": "1/2", "rev-vdW-DF2": [-6.62, 0.0, 3.5, 2.4, 1.1], "r²SCAN+rVV10": [0.0], "optB88-vdW": [-6.36, 0.0, 3.4, 2.2, 0.9], "RPBE": [-4.71, 0.0, 0.0, -1.1, -2.0]}, {"step": "NiCl2* → NiCl* + Cl*", "rev-vdW-DF2": [-0.52, 0.02, 12.1, 12.1, 12.2], "r²SCAN+rVV10": [-0.62, 0.05, 11.7, 11.8, 11.9], "optB88-vdW": [-0.56, 0.0, 12.4, 12.4, 12.4], "RPBE": [-0.51, 0.02, 12.0, 12.1, 12.1], "bonds_at_the_saddle": "Ni–Cl 2.88 Å", "log10_prefactor": 12.3}, {"step": "NiCl* → Ni* + Cl*", "rev-vdW-DF2": [-0.16, 0.11, 11.3, 11.5, 11.7], "r²SCAN+rVV10": [-0.2, 0.12, 11.2, 11.4, 11.6], "optB88-vdW": [-0.16, 0.14, 11.0, 11.3, 11.4], "RPBE": [-0.18, 0.14, 11.0, 11.2, 11.4], "bonds_at_the_saddle": "Ni–Cl 2.29 Å", "log10_prefactor": 12.5}, {"step": "Cl* + H* → HCl*", "times": "2", "rev-vdW-DF2": [1.55, 1.62, -3.3, -0.4, 1.6], "r²SCAN+rVV10": [1.82, 1.88, -6.1, -0.3], "optB88-vdW": [1.58, 1.67, -3.8, -0.8, 1.3], "RPBE": [1.44, 1.62, -3.2, -0.3, 1.7], "bonds_at_the_saddle": "Cl–H 1.50 Å", "log10_prefactor": 13.9}, {"step": "HCl* → HCl(g)", "times": "2", "rev-vdW-DF2": [0.23, 0.23, 11.7, 12.0, 12.2], "r²SCAN+rVV10": [0.28, 0.28, 11.2, 11.6, 11.8], "optB88-vdW": [0.26, 0.26, 11.5, 11.8, 12.1], "RPBE": [-0.13, 0.0, 13.0, 13.1, 13.1], "log10_prefactor": 14.1}, {"step": "Ni* → Ni(s)", "reaction_energy_eV": {"rev-vdW-DF2": 0.43, "r²SCAN+rVV10": 0.46, "optB88-vdW": 0.39, "RPBE": 0.47}}]}, {"dose": "H2", "sum": "H2(g) → 2 H*", "steps": [{"step": "H2(g) → H2*", "rev-vdW-DF2": [-0.1, 0.0, 4.6, 4.6, 4.6], "r²SCAN+rVV10": [-0.2, 0.0, 5.6, 5.4, 5.3], "optB88-vdW": [-0.05, 0.0, 4.1, 4.2, 4.3], "RPBE": [0.11, 0.11, 2.4, 2.8, 3.1]}, {"step": "H2* → 2 H*", "rev-vdW-DF2": [-0.8, 0.35, 9.9, 10.4, 10.8], "r²SCAN+rVV10": [-1.01, 0.33, 10.0, 10.5, 10.8], "optB88-vdW": [-0.84, 0.4, 9.4, 10.0, 10.4], "RPBE": [-0.77, 0.39, 9.4, 10.0, 10.4], "bonds_at_the_saddle": "H–H 1.38 Å", "log10_prefactor": 13.5}]}]}, "competing_reactions": {"fastest_steps_of_each_reactant_and_ligand": {"NiCl2*": [{"step": "NiCl2* → NiCl* + Cl*", "values": "as above"}, {"step": "NiCl2* + Si* → NiCl* + SiCl*", "rev-vdW-DF2": [-0.54, 9.0, 9.6, 10.1], "r²SCAN+rVV10": [-0.54, 0.46, 7.7, 8.6, 9.2], "optB88-vdW": [-0.62, 0.25, 10.0, 10.4, 10.8], "RPBE": [-0.69, 0.33, 9.1, 9.8, 10.2], "bonds_at_the_saddle": "Ni–Cl 2.21 Å, Cl–Si 2.74 Å", "log10_prefactor": 12.6}, {"step": "NiCl2* + SiCl3* → NiCl* + SiCl4*", "rev-vdW-DF2": [0.74, 0.74, 5.1, 6.6, 7.6], "r²SCAN+rVV10": [0.83, 0.83, 4.1, 5.7, 6.9], "optB88-vdW": [0.64, 0.64, 6.1, 7.4, 8.3], "RPBE": [0.29, 0.73, 4.5, 5.9, 6.9], "bonds_at_the_saddle": "Ni–Cl 3.87 Å, Cl–Si 2.76 Å", "log10_prefactor": 13.1}, {"step": "NiCl2* → NiCl2(g)", "rev-vdW-DF2": [3.85, 3.85, -23.1, -16.1, -11.3], "r²SCAN+rVV10": [3.72, 3.72, -21.8, -15.0, -10.3], "optB88-vdW": [3.7, 3.7, -21.6, -14.9, -10.2], "RPBE": [2.68, 2.68, -10.8, -5.9, -2.5], "log10_prefactor": 17.7}], "SiCl4*": [{"step": "SiCl4* → SiCl4(g)", "rev-vdW-DF2": [0.39, 0.39, 12.1, 12.6, 13.0], "r²SCAN+rVV10": [0.46, 0.46, 11.4, 12.1, 12.5], "optB88-vdW": [0.5, 0.5, 10.9, 11.6, 12.1], "RPBE": [-0.28, 0.0, 13.0, 13.1, 13.1], "log10_prefactor": 16.1}, {"step": "SiCl4* → SiCl3* + Cl*", "rev-vdW-DF2": [-1.26, 0.47, 7.4, 8.2, 8.8], "r²SCAN+rVV10": [-1.45, 0.51, 6.9, 7.9, 8.5], "optB88-vdW": [-1.21, 0.51, 7.0, 7.9, 8.6], "RPBE": [-0.81, 0.82, 5.1, 6.2], "bonds_at_the_saddle": "Si–Cl 2.15 Å", "log10_prefactor": 12.4}], "H2*": [{"step": "H2* → H2(g)", "rev-vdW-DF2": [0.1, 0.1, 13.0, 13.1, 13.1], "r²SCAN+rVV10": [0.2, 0.2, 13.0, 13.1, 13.1], "optB88-vdW": [0.05, 0.05, 13.0, 13.1, 13.1], "RPBE": [-0.11, 0.0, 13.0, 13.1, 13.1], "log10_prefactor": 13.9}, {"step": "H2* → 2 H*", "values": "as above"}, {"step": "H2* + Cl* → HCl* + H*", "rev-vdW-DF2": [0.75, 0.85, 3.7, 5.1, 6.2], "r²SCAN+rVV10": [0.81, 0.89, 3.3, 4.8, 5.9], "optB88-vdW": [0.73, 0.87, 3.5, 5.0, 6.0], "RPBE": [0.67, 0.83, 3.9, 5.3, 6.3], "bonds_at_the_saddle": "H–H 1.16 Å, H–Cl 1.44 Å", "log10_prefactor": 12.6}]}, "the_precursor_alone": {"about": "One dose and purge of the precursor on the clean face at 400 °C, in rev-vdW-DF2's simulation.", "gases_given_off_less_taken_up_per_nm2": {"NiCl2(g)": -33, "Cl2(g)": 16, "SiCl4(g)": 7.5, "[NiCl2]2(g)": -0.13, "SiCl2(g)": 0.014}, "left_on_each_nm2": {"Ni*": 7.0, "Cl*": 0.9, "NiCl2*": 0.52}, "doubt": "For its gases to leave at 400 °C, the model's crowding has to weaken their binding: Cl2's by at least 2.2 eV. On a real face they may stay, or react in another way.", "one_of_its_routes": "NiCl2(g) → Ni(s) + Cl2(g)", "steps": [{"step": "NiCl2(g) → NiCl2*", "rev-vdW-DF2": [-3.85, 0.0, 3.4, 3.8, 3.8], "r²SCAN+rVV10": [-3.72, 0.0, 3.2, 3.8, 3.8], "optB88-vdW": [-3.7, 0.0, 3.5, 3.8, 3.8], "RPBE": [-2.68, 0.0, 3.9, 3.8, 3.8]}, {"step": "NiCl2* → NiCl* + Cl*", "values": "as above"}, {"step": "NiCl* → Ni* + Cl*", "values": "as above"}, {"step": "2 Cl* → Cl2(g)", "note": "No minimum was found for Cl2*, whose pieces stand for it.", "rev-vdW-DF2": [4.39, 4.39, -31.0, -23.0, -17.4], "r²SCAN+rVV10": [4.93, 4.93, -36.7, -27.7, -21.4], "optB88-vdW": [4.44, 4.44, -31.5, -23.4, -17.7], "RPBE": [3.76, 3.76, -24.2, -17.4, -12.6], "log10_prefactor": 15.7}, {"step": "Ni* → Ni(s)", "values": "as above"}]}, "by_thermodynamics": {"about": "Each reactant's most favourable overall reaction by itself or with the film, whatever its rate, among the calculated solids and this network's gases, by rev-vdW-DF2's free energy at 300 °C.", "NiCl2": {"reaction": "2 NiSi(s) + NiCl2(g) → 3/2 Ni2Si(s) + 1/2 SiCl4(g)", "electronic energy, and free energy at 200, 300 and 400 °C with each gas at 1 bar, in eV": {"rev-vdW-DF2": [-3.32, -2.82, -2.72, -2.62], "r²SCAN+rVV10": [-3.12, -2.62, -2.52, -2.42], "optB88-vdW": [-3.21, -2.71, -2.61, -2.51], "RPBE": [-2.79, -2.29, -2.2, -2.1]}, "agreement": "The functionals agree on the sign at 300 °C, where they differ by up to 0.52 eV, or 21% of its mean size."}, "SiCl4": "none", "H2": "none"}, "decomposition_in_the_gas": {"method": "Single points in Gaussian bases in our DFT code, on PBE0-D3(BJ) structures, for the single steps that a search with the learned potential OrbMol-v2 found likeliest. Saddles have transition-state theory's rates, and bonds that break without one a ceiling, from rejoining at every collision. The rates are for 10 Pa of the vapour in 100 Pa of N2, and are forward ones alone, so less is lost where the products rejoin. Surfaces, chains and routes of several steps aren't counted, and can be far faster. Against 5 measured rates of silanes' and aluminium alkyls' eliminations at high pressure, the rates were off by a mean factor of 18.1 in ωB97M-V, 19.8 in PBE0-D3(BJ) and 86.0 in r²SCAN-D4. As free-energy barriers, in ωB97M-V, 8 differences between them of over 0.2 eV (0.68 on average) were 29% off, and 100% had the right sign. So ωB97M-V missed our pass mark (tenfold, with differences under 50% off and 85% right in sign). No transition metal's rate was checked, nor the slowing at low pressure. These rates aren't in the simulation.", "NiCl2": {"fastest_at_400_°C": "NiCl2 → NiCl + Cl", "doubts": ["These are the rates of the route through single NiCl2 alone, and neither the vapour's rate nor a ceiling on it: at 300 °C it's mostly oligomers, which may decompose far faster by themselves."], "log10 of the calculated channels' forward rate per second at 200, 300 and 400 °C": {"ωB97M-V": [-29.8, -21.9, -16.8], "PBE0-D3(BJ)": [-31.4, -23.2, -17.9], "r²SCAN-D4": [-35.1, -26.2, -20.6], "ωB97M(2)": [-28.6, -20.9, -16.0], "CCSD(T)": [-32.5, -24.1, -18.7]}, "notes_on_the_results": {"doubts": ["The splitting of Ni2Cl4 isn't counted as decomposition. In ωB97M-V, under 0.1% of the formula units in 10 Pa are single NiCl2 at 100 °C, and 96.7% at 400 °C. The total lacks their reactions with each other, and the oligomers' own channels."]}}, "SiCl4": {"fastest_at_400_°C": "SiCl4 → SiCl3 + Cl", "log10 of a ceiling on the calculated channels' forward rate per second at 200, 300 and 400 °C": {"ωB97M-V": [-33.7, -25.2, -19.3], "PBE0-D3(BJ)": [-31.8, -23.6, -18.0], "r²SCAN-D4": [-31.6, -23.5, -17.9], "ωB97M(2)": [-33.3, -24.9, -19.1], "CCSD(T)": [-32.7, -24.4, -18.6]}}, "H2": {"fastest_at_400_°C": "H2 → 2 H", "log10 of a ceiling on the calculated channels' forward rate per second at 200, 300 and 400 °C": {"ωB97M-V": [-39.8, -31.6, -25.8], "PBE0-D3(BJ)": [-38.0, -30.1, -24.5], "r²SCAN-D4": [-39.4, -31.3, -25.6], "ωB97M(2)": [-39.8, -31.6, -25.8], "CCSD(T)": [-40.2, -31.9, -26.1]}}}}, "simulated_growth": {"about": "Simulated every 25 °C. Growth is the metal's atoms a nm² in the last cycle, and counts from 0.15. It's unlimited, as in chemical vapour deposition, if it's over 30 or if a dose of the precursor by itself still deposits over a quarter as much after 200 to 1,900 s of it, on the shared steps, which lack any traps or routes that this cycle's add. That deposit may then still be changing, by tenfold or more. What one reactant deposits otherwise is named at about that share, and etching is a net loss of the metal. Such rates assume an endless supply of gas. Self-limited growth needn't be saturated, since the cycle may clear the residues that stop a reactant by itself. A window is where growth is self-limited, the metal's share of the deposit is within 9 at.% of the film's, the precursor doesn't go on depositing with its residues, and no foreign solid is named. One is named only if it's favoured at the end of every dose (in unlimited growth, of the precursor's), among the elements and the incomplete set of compounds, nearly all binary, that were calculated. The face also has to hold over one atom a nm² of each of its foreign elements, even if only in whole ligands, so a solid may be favoured within a window too. Of several, the one that gains most for each of its atoms is named, though another may be more stable. All four functionals put every checked deposition from a halide, a carbonyl or RuO4 too far uphill, by about half of its enthalpy's mean size, so a lack of growth, or etching, may be false even where they agree.", "doubt": "For this halide the functionals may err downhill. rev-vdW-DF2's enthalpy of NiCl2(g) → Ni(s) + Cl2(g) at 25 °C is 0.29 eV, 63% under CCSD(T)'s 0.78 (which uses the metal's measured sublimation), and optB88-vdW's is near it. So their growth, above all by the precursor alone, may be false or begin too cold. Any metal from the precursor by itself grows at this compound face's rates, though it would soon cover the face, so such growth may be false. In rev-vdW-DF2 NiCl2's dose is over 10,000 times its vapour pressure at 50 to 275 °C, so it would probably just condense there. The model doesn't let it, so any growth there may be false. Near or below the simulated amounts of Ni*, DFT's layers rebuild the face or react, so their saturation is unsure, and a real face may go on reacting.", "rev-vdW-DF2": {"outcomes": {"50 °C": "self-limited growth, off the film's composition, with solid NiCl2 favoured", "75 to 175 °C": "self-limited growth, off the film's composition", "200 to 300 °C": "unlimited growth, off the film's composition, with solid NiCl2 favoured", "325 to 625 °C": "unlimited growth, off the film's composition", "650 °C": "etching; a dose converts or removes nearly all of the main solid within reach, so the amounts may depend on that assumed depth"}, "°C": [100, 150, 200, 250, 300, 350, 400], "Ni in a cycle": [3.2, 2.0, 2.4, 4.5, 7.9, 12, 18], "Si in a cycle": [0, 0, 0, 0, 0, 0, 0.028], "Ni from the precursor alone": [0.006, 0.089, 0.76, 3.0, 6.7, 11, 16]}, "r²SCAN+rVV10": {"outcomes": {"50 to 100 °C": "no growth of NiSi, with solid NiCl2 favoured", "125 to 200 °C": "self-limited growth, off the film's composition, with solid NiCl2 favoured", "225 to 375 °C": "self-limited growth, off the film's composition", "400 to 600 °C": "self-limited growth, off the film's composition; a dose converts or removes nearly all of the main solid within reach, so the amounts may depend on that assumed depth", "625 to 650 °C": "etching; a dose converts or removes nearly all of the main solid within reach, so the amounts may depend on that assumed depth"}, "°C": [100, 150, 200, 250, 300, 350, 400], "Ni in a cycle": [0.097, 0.38, 1.6, 0.93, 0.38, 0.19, 0.63], "Si in a cycle": [0, 0, 0, 0, 0, 0.0069, 0.21], "Ni from the precursor alone": [0, 0, 0.024, 0, 0, 0, 0], "at_100_°C_where_the_cycles_give_no_growth": {"left_on_each_nm2": {"H*": 7.0, "Ni*": 6.9, "NiCl2*": 3.7, "Cl*": 1.2}, "most_limiting_step": "H2* + Cl* → HCl* + H*, in the dose and purge of H2. Its barrier on the bare face is 0.89 eV. Made ten times faster both ways, it raises the growth a few cycles later from 0.097 to 0.32, the most of 6 tried that pile up no residue. Over the last 20 of 200 more cycles the mean growth is 0.32 with that haste, and 0.097 without."}}, "optB88-vdW": {"outcomes": {"50 to 100 °C": "self-limited growth, off the film's composition, with solid NiCl2 favoured", "125 to 250 °C": "self-limited growth, off the film's composition", "275 to 300 °C": "unlimited growth, off the film's composition, with solid NiCl2 favoured", "325 to 550 °C": "unlimited growth, off the film's composition", "575 to 650 °C": "etching; a dose converts or removes nearly all of the main solid within reach, so the amounts may depend on that assumed depth"}, "°C": [100, 150, 200, 250, 300, 350, 400], "Ni in a cycle": [1.7, 1.8, 1.5, 1.6, 2.6, 4.2], "Si in a cycle": [0, 0, 0, 0, 0, 0, 0.014], "Ni from the precursor alone": [0, 0.016, 0.068, 0.3, 0.74, 2.3]}, "RPBE": {"outcomes": {"50 to 75 °C": "no growth of NiSi", "100 to 150 °C": "self-limited growth, off the film's composition", "175 to 275 °C": "no growth of NiSi", "300 to 625 °C": "self-limited growth, off the film's composition", "650 °C": "unlimited growth, off the film's composition"}, "°C": [100, 150, 200, 250, 300, 350, 400], "Ni in a cycle": [0.22, 0.32, 0.031, 0.044, 0.23, 1.1, 2.1], "Si in a cycle": [0, 0, 0, -0.0098, 0, 0, 0], "Ni from the precursor alone": [-0.0098, -0.24, 0, 0, 0, 0, 0], "still_changing_in_the_last_cycle": "275 °C", "earlier_cycles_that_did_grow_where_the_last_doesn't,_if_ten_or_more": {"275 °C": 18}, "at_75_°C_where_the_cycles_give_no_growth": {"left_on_each_nm2": {"Ni*": 7.0, "NiCl*": 4.6, "H*": 2.5, "NiCl2*": 0.24}, "most_limiting_step": "NiCl2* + H* → NiCl* + HCl*, in the dose and purge of NiCl2. Its barrier on the bare face is 1.11 eV. Made ten times faster both ways, it raises the growth a few cycles later from 0.076 to 0.13, the most of 5 tried that pile up no residue. Over the last 20 of 200 more cycles the mean growth is 0.12 with that haste, and 0.076 without."}}, "rev-vdW-DF2, if every adsorbate crowds every other": {"50 to 150 °C": "no growth of NiSi, with solid NiCl2 favoured", "175 to 300 °C": "unlimited growth, off the film's composition, with solid NiCl2 favoured", "325 to 650 °C": "unlimited growth, off the film's composition"}, "rev-vdW-DF2, if a metal atom can join or leave the film with one halogen, as at a kink": {"50 °C": "self-limited growth, off the film's composition, with solid NiCl2 favoured", "75 to 175 °C": "self-limited growth, off the film's composition", "200 to 300 °C": "unlimited growth, off the film's composition, with solid NiCl2 favoured", "325 to 625 °C": "unlimited growth, off the film's composition", "650 °C": "etching; a dose converts or removes nearly all of the main solid within reach, so the amounts may depend on that assumed depth"}}, "one_simulated_cycle": {"about": "Cycle 100 of rev-vdW-DF2's simulation at 125 °C, on each nm². Only the largest amounts are given.", "doses": [{"dose": "NiCl2", "gases_given_off_less_taken_up": {"HCl(g)": 2.5, "NiCl2(g)": 0.47, "Cl2(g)": 0.023, "H2(g)": 0.013}, "left_after_its_purge": {"Ni*": 7.0, "NiCl2*": 3.8, "Cl*": 1.2}, "change_in_solids": {"Ni(s)": 2.4}}, {"dose": "SiCl4", "gases_given_off_less_taken_up": {"NiCl2(g)": 0.06}, "left_after_its_purge": {"Ni*": 7.0, "NiCl2*": 3.8, "Cl*": 1.2}, "change_in_solids": {"Ni(s)": -0.023}}, {"dose": "H2", "gases_given_off_less_taken_up": {"H2(g)": -2.2, "HCl(g)": 1.8}, "left_after_its_purge": {"Ni*": 7.0, "H*": 2.5, "NiCl2*": 2.5, "NiCl*": 1.5, "Cl*": 0.53}, "change_in_solids": {"Ni(s)": -0.18}}]}, "simulated_window_up_to_400_°C": {"rev-vdW-DF2": "none", "r²SCAN+rVV10": "none", "optB88-vdW": "none", "RPBE": "none", "agreement": "No functional has one.", "rev-vdW-DF2, if every adsorbate crowds every other": "none", "rev-vdW-DF2, if a metal atom can join or leave the film with one halogen, as at a kink": "none", "self-limited growth, without the window's other conditions": {"rev-vdW-DF2": "50 to 175 °C", "r²SCAN+rVV10": "125 to 400 °C", "optB88-vdW": "50 to 250 °C", "RPBE": "100 to 150 and 300 to 400 °C"}}}